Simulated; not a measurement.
{"formula": "Ti3PdPt2In2Al", "space_group": "Amm2", "property": "plasma frequency and Fermi velocity", "method": {"name": "r²SCAN", "program": "The DFT code and BoltzTraP2 26.3.1", "known_error": "In our tests on 28 metals, its plasma frequencies missed the measured ones by 13% in the median and were mostly too high, most of all in the magnets Fe and FeSn, at 1.7 and 2.6 times the measured."}, "notes": ["BoltzTraP2 interpolated the bands from 330 irreducible k-points. The sums over the Fermi surface are at 300 K, without spin–orbit coupling. The plasma frequency is Drude's, unscreened. All electrons are taken to have one mean free path λ, which isn't calculated. Correlations that make electrons heavier are left out.", "These are the figures of the magnetic order that is given, and can change much with that order.", "The remaining notes are on the crystal's structure and ground state.", "r²SCAN can give a metal moments that are too large, or that the real one lacks, and can choose the wrong order."], "caution": "Some of these results are doubtful; see the notes after them.", "structure": {"cell": {"a": 3.102, "b": 12.978, "c": 7.532}, "sites": [["Ti", "2a", 0, 0, 0], ["Ti", "4d", 0, 0.1909, 0.413], ["Pd", "2a", 0, 0, 0.582], ["Pt", "4e", 0.5, 0.1621, 0.1152], ["In", "4e", 0.5, 0.1399, 0.7495], ["Al", "2b", 0.5, 0, 0.3204]], "relaxed_in": "r²SCAN", "starting_structure": "a calculated one from the Open Quantum Materials Database"}, "values": {"plasma_frequency_eV": 2.51, "rms_fermi_velocity_1e5_m_per_s": 4.54, "resistivity_times_mean_free_path_1e-16_ohm_m2": 37.2, "lowest_plasma_frequency_eV": 0.32, "highest_plasma_frequency_eV": 4.3, "resistivity_times_mean_free_path_along_best_axis_1e-16_ohm_m2": 12.8, "resistivity_times_mean_free_path_along_worst_axis_1e-16_ohm_m2": null}, "ground_state": {"method": "r²SCAN", "program": "dft", "energy_above_hull_meV_per_atom": 30, "magnetic_order": "antiferromagnetic", "kind_of_order_is_decided_in_this_method": false}, "notes_on_the_results": {"notes": ["The plasma frequency is 4.30 eV along a, 0.56 along c and 0.32 along b, with a root mean square of 2.51. On their own k-mesh, these sums have 0.20 states per eV and atom at the Fermi level.", "The resistivity times λ is 12.8 × 10⁻¹⁶ Ω m² along a, 512 along c and 2100 along b, with a harmonic mean of 37.2. A product of over 999 isn't given as a value, since it is only rough, and the k-mesh's noise can make it far too low.", "Its free electrons move almost only along one direction. Such a metal often opens a gap by a Peierls distortion, which needs a larger cell or less symmetry than the relaxation allows.", "The remaining notes are on the crystal's structure and ground state.", "The magnetic order is undecided, since the lowest states are too close to rank with confidence."]}, "run_times": {"this_property": ["r²SCAN single point with band energies, 5 runs (18 atoms, 300 k-points, spin-polarised): from 50 s (bands at 54 k-points) to 3.2 min (bands at 320 k-points) on 16 vCPUs, summing to 9.2 min.", "BoltzTraP2, band interpolation and Boltzmann transport, 3 runs (18 atoms): from 5 s (18 bands, 54 irreducible k-points) to 9 s (20 bands, 330 irreducible k-points) on 4 vCPUs (AMD EPYC), summing to 19 s.", "Together these used 2.5 vCPU-hours."]}}